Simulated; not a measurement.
{"step": "Si–H + H′₂ → Si–H′ + HH′", "site": "a dangling bond on Si, backed by one Ge, one O and one Si", "place": "0.6 Å into the Si₀.₇₅Ge₀.₂₅ from interface 1, the upper (001) face of Si₀.₇₅Ge₀.₂₅ under SiO₂", "stack": "HfO₂/SiO₂ on Si₀.₇₅Ge₀.₂₅(001)", "series": ["a molecule that takes the H off one passivated site (at H102, a dangling bond on Si, backed by one Ge, one O and one Si) in a stack of HfO₂/SiO₂ on Si₀.₇₅Ge₀.₂₅(001), by the molecule", "the step X–H + H′₂ → X–H′ + HH′ (X is the site's own atom), at the dangling bonds in a stack of HfO₂/SiO₂ on Si₀.₇₅Ge₀.₂₅(001)", "X–H + H′₂ → X–H′ + HH′ (X is the site's own atom), at the dangling bond that H102 leaves in a stack of HfO₂/SiO₂ on Si(001), and in stacks of the same bonding, by the channel's share of Ge"], "model": "The clean cell has 289 atoms and is 10.9 × 10.9 Å in the plane. It repeats 16 Å of Si₀.₇₅Ge₀.₂₅, 6 Å of amorphous SiO₂, 10 Å of amorphous HfO₂ and 6 Å of amorphous SiO₂, with no vacuum. The cell is a periodic stack of 16 Å of Si₀.₇₅Ge₀.₂₅(001), at Si's r²SCAN lattice in the plane, and 10 Å of amorphous HfO₂, of about 9.5 g/cm³, with 6 Å of amorphous SiO₂ between them on each side. The alloy is ordered, and its outermost plane on each face is all Si. The channel's two faces have 24 Si–O and 4 Si–H bonds, and 2 Si–Si between their own atoms. The film has just enough oxygen to close every shell. The learned potentials NEP89 and PET-MAD melted the film and cooled it over about 160 ps, with restraints that kept the faces' chosen bonds, the layers and a small dipole, and kept it from crystallising. It was chosen from several such quenches for a clean gap and a weak field in the channel, in r²SCAN, as HfO₂/SiO₂ on Si(001), whose elements were then changed. r²SCAN made and undid 12 defects in it, to let it settle, and relaxed its atoms and its period. A real interface has many local structures, and this is only one model.", "method": "Plane-wave PAW DFT in our DFT code, with waves that fade out about a cutoff of 510 eV and end at 561, the one k-point (¼, ¼, ¼) and 0.01 eV of Gaussian smearing. A model of springs sketched routes for this step, with its possible partners and the sides from which they meet. PET-MAD and another learned potential followed those, and proposed 2 routes. The meta-GGA r²SCAN took a single point at each one's top, and relaxed the ends of each, with all atoms free in a fixed lattice. It ran a climbing-image nudged elastic band of five inner images on 1 of them. The screened hybrid HSE06 then relaxed that route's ends and band again. The values in the double range-separated hybrid HISS are single points on HSE06's structures. The values in r²SCAN+rVV10 and the GGA RPBE are single points on r²SCAN's structures. The periodic images of each stage's fitted dipole are removed by this study's own model of layered dielectrics. Every functional's start, top and end were solved with a search for lower electronic states. This is one step at one site of one model, and another mechanism can be lower. The energies have no vibrations, tunnelling or temperature.", "known_errors": "Against 10 measured activation energies of H₂'s reaction with dangling bonds and of the H's loss, with zero-point terms, HSE06 was 0.35 eV off on average (16% of their size). That missed our marks, but beat predicting no change between like cases. The others' mean misses were: HISS 0.36 eV (17%), r²SCAN 0.39 eV (18%). At the Si and Ge of a channel, its barriers counted from H₂ in the gas were on average 0.33 eV too low (21%), and its energies to free an H atom 0.48 eV too high (18%). Some of the measured barriers count from H₂ dissolved in the oxide, which could move that first error by 0.1 eV (6%) either way. Those are all in Si, SiGe, SiC or SiO₂, and no other material's, passivant's or step's energy was checked. In 162 cases drawn at random, a wider search from another seed found a top over 0.1 eV lower in r²SCAN for 11, by up to 1.05 eV (65% of its barrier). In 124 cases, VASP's r²SCAN barrier on the same structures differed by 0.01 eV on average (0.9%).", "notes": ["In HSE06 the program warned that an end may lie above its minimum, which would make the barrier from it too low.", "In HSE06 the path passes a well of at least 1.05 eV, so it is more than one step, and only one of its tops was climbed.", "In r²SCAN the path passes a well of at least 0.77 eV, so it is more than one step, and only one of its tops was climbed."], "conventions": "The reaction energy is the end's less the start's. Each is this route's own local minimum, with the reactants or the products side by side, and their lowest form can lie well under it. Atoms keep their numbers in the clean stack, but for added ones and the site's own H, which follow those, and z runs across the layers. Each near atom is given in one periodic image, so a bond may cross the cell's edge. An IAO charge is an atom's charge in our DFT code's intrinsic atomic orbitals.", "bonds_in_HSE06": {"broken": ["Si91–H290", "H291–H292"], "formed": ["Si91–H291", "H290–H292"]}, "barrier_eV": {"HSE06": 1.85, "HISS": 2.01, "r²SCAN": 1.81, "r²SCAN+rVV10": 1.8, "RPBE": 1.73}, "reverse_barrier_eV": {"HSE06": 2.09, "HISS": 2.27, "r²SCAN": 2.14, "r²SCAN+rVV10": 2.15, "RPBE": 2.02}, "reaction_energy_eV": {"HSE06": -0.25, "HISS": -0.26, "r²SCAN": -0.34, "r²SCAN+rVV10": -0.35, "RPBE": -0.29}, "eV over the neutral passivated site alone and H₂ in the gas": {"start": {"HSE06": 0.56, "HISS": 0.53, "r²SCAN": 0.56, "r²SCAN+rVV10": 0.47, "RPBE": 0.85}, "top": {"HSE06": 2.4, "HISS": 2.54, "r²SCAN": 2.37, "r²SCAN+rVV10": 2.27, "RPBE": 2.58}, "end": {"HSE06": 0.31, "HISS": 0.26, "r²SCAN": 0.22, "r²SCAN+rVV10": 0.12, "RPBE": 0.56}}, "agreement_of_the_functionals": {"spread_of_the_barrier": "0.28 eV, or 15% of HSE06's barrier", "all_give_the_reaction_energy_one_sign": true}, "paths": {"HSE06": {"distance_along_it_angstrom": [0.0, 1.44, 4.09, 4.69, 7.88, 11.41, 13.05], "uncorrected_energy_eV": [0.0, 1.85, -0.04, -0.07, 0.98, -0.13, -0.25], "lengths_angstrom": {"Si91–H290": [1.47, 1.7, 2.85, 2.8, 2.25, 4.04, 4.17], "Si91–H291": [2.52, 1.7, 1.46, 1.47, 1.49, 1.48, 1.48], "H290–H292": [1.81, 0.88, 0.74, 0.74, 0.74, 0.74, 0.74], "H291–H292": [0.75, 1.3, 2.21, 2.26, 1.9, 3.66, 5.07]}}, "r²SCAN": {"distance_along_it_angstrom": [0.0, 1.48, 3.62, 5.3, 7.79, 10.12, 11.9], "uncorrected_energy_eV": [0.0, 1.81, 0.26, 1.03, 0.55, -0.17, -0.34], "lengths_angstrom": {"Si91–H290": [1.46, 1.69, 2.8, 2.35, 2.62, 3.95, 4.13], "Si91–H291": [2.54, 1.7, 1.47, 1.48, 1.48, 1.48, 1.48], "H290–H292": [1.8, 0.89, 0.73, 0.73, 0.74, 0.74, 0.74], "H291–H292": [0.75, 1.28, 1.94, 1.78, 2.24, 3.57, 5.05]}}}, "hydrogen's_vibrations_in_r²SCAN": {"moving_atoms_with_all_others_held": ["H290", "H291", "H292"], "harmonic_modes_per_cm": {"start": [238, 306, 380, 526, 642, 678, 1034, 2263, 4262], "top": ["853i", 388, 605, 689, 1017, 1123, 1457, 1803, 2545], "end": [155, 235, 340, 391, 567, 684, 798, 2195, 4470]}, "zero_point_energy_to_add_eV": {"barrier": {"H": -0.044, "D": -0.031}, "reverse_barrier": {"H": -0.013, "D": -0.009}, "reaction_energy": {"H": -0.031, "D": -0.022}}}, "rates": {"about": "Estimates as (kT/h) exp(−barrier/kT), with any zero-point term above, and with no entropy or tunnelling. They are for atoms that already lie as at that end, so the supply of a reactant isn't in them. A barrier under 0.15 eV has none, nor has a path with no top between its ends, or an end that is held or that lies over a dip. The isotope ratio is from the harmonic partition functions of the modes above. An error of 0.1 eV is a factor of 18 at 125 °C, and of 6 at 400 °C.", "forward at 125 °C": {"log10_per_second": {"HSE06": -9.9, "HISS": -12.0, "r²SCAN": -9.4, "r²SCAN+rVV10": -9.3, "RPBE": -8.4}, "spread_in_decades": 3.6, "rate_over_that_with_D_for_every_moving_H": 2.4}, "forward at 400 °C": {"log10_per_second": {"HSE06": -0.4, "HISS": -1.6, "r²SCAN": -0.1, "r²SCAN+rVV10": 0.0, "RPBE": 0.5}, "spread_in_decades": 2.1, "rate_over_that_with_D_for_every_moving_H": 2.1}, "reverse at 125 °C": {"log10_per_second": {"HSE06": -13.4, "HISS": -15.7, "r²SCAN": -14.0, "r²SCAN+rVV10": -14.1, "RPBE": -12.5}, "spread_in_decades": 3.2, "rate_over_that_with_D_for_every_moving_H": 2.2}, "reverse at 400 °C": {"log10_per_second": {"HSE06": -2.4, "HISS": -3.8, "r²SCAN": -2.8, "r²SCAN+rVV10": -2.9, "RPBE": -1.9}, "spread_in_decades": 1.9, "rate_over_that_with_D_for_every_moving_H": 2.1}}, "electrons_in_HSE06": {"gap of Si₀.₇₅Ge₀.₂₅, eV": 0.91, "start": {"iao_charges": {"H290": -0.12, "H291": -0.02, "H292": 0.04, "Si91": 0.69}}, "top": {"iao_charges": {"H290": -0.01, "H291": -0.27, "H292": 0.15, "Si91": 0.72}}, "end": {"iao_charges": {"H290": -0.01, "H291": -0.11, "H292": 0.01, "Si91": 0.69}}}, "ends_in_HSE06": {"start": [{"atom": "H290", "bonds_angstrom": {"Si91": 1.466}}, {"atom": "H291", "bonds_angstrom": {"H292": 0.751}}, {"atom": "H292", "bonds_angstrom": {"H291": 0.751}}, {"atom": "Si91", "bonds_angstrom": {"H290": 1.466, "O97": 1.648, "Si88": 2.332, "Ge81": 2.348}, "bond_angles_degrees": [106.3, 107.9, 108.5, 109.5, 111.4, 113.0]}], "end": [{"atom": "H290", "bonds_angstrom": {"H292": 0.739}}, {"atom": "H291", "bonds_angstrom": {"Si91": 1.477}}, {"atom": "H292", "bonds_angstrom": {"H290": 0.739}}, {"atom": "Si91", "bonds_angstrom": {"H291": 1.477, "O97": 1.661, "Si88": 2.321, "Ge81": 2.34}, "bond_angles_degrees": [107.0, 107.7, 108.0, 109.8, 111.1, 113.1]}]}, "near_atoms_in_HSE06_angstrom": {"start": {"H292": [0.5, 0.85, -0.59], "H290": [-0.48, -0.38, 0.31], "H291": [0.43, 1.07, -1.3], "Si91": [-1.15, -0.85, -0.9], "O129": [-1.97, -0.08, 2.06], "O97": [-2.27, -1.96, -0.41], "O272": [-0.05, -2.02, 2.11], "O103": [1.43, 2.73, 0.68], "Ge81": [0.45, -1.9, -2.25], "Si88": [-2.26, 0.85, -2.06], "O205": [-0.74, 2.24, 2.19], "O101": [1.94, -2.7, 0.44], "Si217": [-1.51, -1.52, 2.67], "Si175": [-2.19, 1.51, 2.22], "Si92": [2.2, 2.84, -0.8], "Si119": [1.47, -2.61, 1.98], "Si275": [0.19, 3.39, 1.52], "Si84": [3.16, 0.96, -1.97], "Si76": [1.88, -0.44, -3.43], "Si75": [-0.9, 2.19, -3.46], "Si83": [0.56, 3.62, -2.28], "O100": [-0.79, 4.25, 0.55], "Si94": [-3.37, -3.09, -0.85], "O237": [-2.78, -2.53, 2.46], "O98": [0.45, -4.61, -0.43], "Si67": [0.46, 0.82, -4.81], "O120": [1.56, -4.09, 2.61], "Si89": [-0.56, 5.07, -0.86], "O105": [-3.88, -3.84, 0.51], "Si251": [-4.15, -3.29, 2.0], "O156": [-0.56, -4.72, 3.92], "O289": [-4.54, -4.49, 2.99]}, "top, those over 0.1 Å from the start": {"H292": [0.0, 0.0, 0.0], "H290": [-0.39, -0.62, 0.48], "H291": [0.18, 0.52, -1.18], "Si91": [-1.01, -0.7, -1.1], "O97": [-2.13, -1.83, -0.48], "Si94": [-3.25, -2.97, -0.85], "O105": [-3.77, -3.73, 0.51]}, "end, those over 0.1 Å from the start": {"H292": [-1.74, -4.87, 1.5], "H290": [-1.43, -4.2, 1.44], "H291": [-0.33, -0.18, 0.2], "O97": [-2.19, -1.89, -0.36], "Si94": [-3.31, -3.0, -0.83], "O237": [-2.86, -2.44, 2.49], "O105": [-3.94, -3.71, 0.5]}}, "other_routes_in_r²SCAN": ["Its start relaxed to quite another structure."], "run_times": ["r²SCAN relaxation in our DFT code (289 atoms): 197 s on 16 vCPUs (AMD EPYC).", "r²SCAN single point with a search for lower states in our DFT code, 3 runs (289 to 291 atoms): 242 to 711 s each on 32 vCPUs (AMD EPYC, Intel Xeon).", "sketches of the reaction's routes from a model of springs: 3 s on 2 vCPUs (Intel Xeon).", "searches for saddles and their ends with a learned potential, and not DFT (291 atoms): 178 s on one shared H100.", "r²SCAN single point in our DFT code, 2 runs (291 atoms): 98 to 163 s each on 16 vCPUs (AMD EPYC, Intel Xeon).", "r²SCAN relaxation of a reaction's end in our DFT code, 3 runs (291 atoms): 335 to 975 s each on 16 vCPUs (Intel Xeon, Intel Xeon 6975P-C).", "search of the reaction's routes with the learned potential PET-MAD (291 atoms): 659 s on 16 vCPUs (AMD EPYC).", "r²SCAN relaxation of a reaction's end in our DFT code (291 atoms): 16 s on one H100.", "r²SCAN elastic band in our DFT code (291 atoms): 83 s on one H100.", "r²SCAN single point with a search for lower states in our DFT code (291 atoms): 22 s on one H100.", "HSE06 relaxation in our DFT code (289 atoms): 642 s on 32 vCPUs (AMD EPYC).", "HSE06 single point with a search for lower states in our DFT code (289 atoms): 87 s on one H200.", "HSE06 relaxation of a reaction's end in our DFT code, 2 runs (291 atoms): 766 to 1,078 s each on 32 vCPUs (AMD EPYC 9755, Intel Xeon).", "HSE06 elastic band in our DFT code (291 atoms): 5,900 s on 60 vCPUs (AMD EPYC).", "HSE06 single point with a search for lower states in our DFT code, 3 runs (291 atoms): 80 to 82 s each on one H100.", "HISS single point with a search for lower states in our DFT code, 4 runs (289 to 291 atoms): 105 to 141 s each on one H100.", "RPBE single point with a search for lower states in our DFT code, 3 runs (289 to 291 atoms): 91 to 138 s each on 32 vCPUs (AMD EPYC, Intel Xeon).", "RPBE single point with a search for lower states in our DFT code (291 atoms): 14 s on one H100.", "r²SCAN+rVV10 single point with a search for lower states in our DFT code, 3 runs (289 to 291 atoms): 119 to 322 s each on 32 vCPUs (AMD EPYC, Intel Xeon).", "r²SCAN+rVV10 single point with a search for lower states in our DFT code (291 atoms): 17 s on one H100.", "r²SCAN displacements of hydrogen in our DFT code, 3 runs (291 atoms): 1,439 to 1,899 s each on 16 vCPUs (AMD EPYC, Intel Xeon)."]}